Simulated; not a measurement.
{"formula": "CsNa3Hg4F12", "space_group": "Im-3", "property": "spin–orbit splittings at the band edges", "method": {"name": "r²SCAN with spin–orbit coupling", "program": "dft", "known_error": "In our tests on 11 semiconductors with no atom heavier than tellurium, r²SCAN's split-off energies were typically 5% under the measured ones (in Carrier and Wei, arXiv:cond-mat/0403409), while its gaps are usually too narrow, and its spin splittings have had only one test against measurement (Sakano et al., arXiv:1205.3005)."}, "notes": ["The bands, and so the gap, were made self-consistent with spin–orbit coupling, with no atom moved.", "The crystal has an inversion, which with time reversal keeps every level twofold, so no band's spins are split.", "Coordinates of k are in the reciprocal axes of the conventional cell.", "The remaining notes are on the crystal's structure and ground state.", "The gap of a halide in r²SCAN is typically 25 to 35% too narrow, by our tests.", "With spin–orbit coupling a gap in r²SCAN is usually too narrow, so it needn't be nearer the real one than the gap without."], "values": {"r²SCAN_gap_without_the_coupling_eV": 1.69, "r²SCAN_gap_with_the_coupling_eV": 1.58, "valence_top_at": "near k = (0.83, 0, 0)", "conduction_bottom_at": "Γ", "valence_spin_splitting_meV": 0, "valence_spin_splitting_coefficient_α_eV_Å": 0, "conduction_spin_splitting_meV": 0, "conduction_spin_splitting_coefficient_α_eV_Å": 0}, "structure": {"cell": {"a": 8.639}, "sites": [["Cs", "2a", 0, 0, 0], ["Na", "6b", 0, 0.5, 0.5], ["Hg", "8c", 0.25, 0.25, 0.25], ["F", "24g", 0, 0.1829, 0.314]], "relaxed_in": "r²SCAN", "starting_structure": "a calculated one from the Alexandria database"}, "ground_state": {"method": "r²SCAN", "program": "dft", "energy_above_hull_meV_per_atom": 38, "magnetic_order": "none"}, "notes_on_the_results": {"notes": ["Without the coupling, neither edge is a threefold level that lies clear of the other bands, so no split-off energy is given."]}, "run_times": {"this_property": ["r²SCAN+SOC single point with band energies (20 atoms, 3×3×3 k-mesh, with a search for the band edges over many further k-points): 15 s on 16 vCPUs (Intel Xeon)."]}}